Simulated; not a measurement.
{"formula": "GdB6", "space_group": "Pm-3m", "property": "the elastic constants, and the bulk, shear and Young's moduli", "method": {"name": "small strains, starting from the crystal as relaxed in r²SCAN+rVV10", "program": "our DFT code", "run_in": "r²SCAN+rVV10", "as_run": ["Our DFT code strained the relaxed crystal, in r²SCAN+rVV10."], "in_general": "The cell is strained slightly along each independent direction, its atoms are relaxed, and the elastic constants are read from the stresses, in the ground state's own method and magnetic order. The moduli are Hill's means for a dense polycrystal at 0 K. They say how a perfect crystal gives at first, and nothing of when it yields or breaks. Our DFT code, VASP or ABINIT gives the forces and stresses, and our own scripts fit the constants to them. Outside our DFT code they also relax the atoms, and they correct VASP's stress for its cutoff."}, "notes": ["Our DFT code strained the relaxed crystal, in r²SCAN+rVV10."], "caution": "Some of these results are doubtful; see the notes after them.", "values": {"bulk_modulus_in_GPa": 181, "shear_modulus_in_GPa": 104, "Young's_modulus_in_GPa": 261}, "structure": {"cell": {"a": 4.094}, "sites": [["Gd", "1a", 0, 0, 0], ["B", "6f", 0.1989, 0.5, 0.5]], "relaxed_in": "r²SCAN+rVV10", "starting_structure": "a measured one from the Crystallography Open Database"}, "notes_on_the_results": {"notes": ["Elastic constants in GPa (atoms relaxed under strains of about 2%, averaged over magnetic domains): C₁₁ = 494, C₁₂ = 24.6, C₄₄ = 55.6.", "A polycrystal, by Hill's mean: bulk modulus 181 GPa, shear modulus 104 GPa, Young's modulus 261 GPa, Poisson's ratio 0.26. The crystal is so anisotropic that the mean is only a rough guide, since Reuss's and Voigt's bounds put the shear modulus between 80.0 and 127 GPa."]}, "run_times": {"this_calculation": ["Our DFT code, r²SCAN+rVV10 relaxation in a fixed cell for the elastic constants, 5 runs (14 atoms, 2,448 k-points, spin-polarised): from 72 s (3 steps) to 5.2 min (6 steps) on 16 vCPUs, summing to 15 min."]}}